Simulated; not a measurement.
{"formula": "Er7IrI12", "space_group": "R-3", "property": "band gap", "method": {"name": "HSE06, without phonons or spin–orbit coupling, but for the values that name the coupling", "program": "our DFT code", "known_error": "We have no test on a narrow gap among heavy atoms with 4f electrons in the core, and in our tests on 56 compounds of Tl, Pb or Bi, HSE06 without spin–orbit coupling missed the measured gap by 0.5 eV on average, and was usually too wide."}, "notes": ["In our tests on eight semiconductors of Ru or Ir, HSE06's gaps were 0.3 eV wider than measured on average, and r²SCAN's were the nearer in six.", "HSE06's band edges were sought on its k-mesh, at points where the ground state's bands lie at or near their edges, and where its own levels pointed to a narrower gap. So a place that symmetry doesn't fix is usually taken from those bands, and is only rough.", "Real 4f levels can lie within the gap, and absorb light below it.", "Coordinates of k are in the reciprocal axes of the conventional cell.", "The remaining notes are on the crystal's structure and ground state.", "Er is calculated as trivalent, with its 4f electrons held in the core, so their moment and levels are left out. Its PAW file is pslibrary's, regenerated with an added f projector that was set by agreement with VASP.", "The ground state's values with spin–orbit coupling are our DFT code's without it, plus the changes that VASP finds in r²SCAN, since our DFT code can't add it with our PAW files that hold 4f electrons in the core."], "caution": "The crystal's structure or ground state is in some doubt; see the notes after the results.", "structure": {"cell": {"a": 15.31, "c": 10.658}, "sites": [["Er", "3a", 0, 0, 0], ["Er", "18f", 0.0439, 0.1592, 0.3607], ["Ir", "3b", 0, 0, 0.5], ["I", "18f", 0.0159, 0.5872, 0.1586], ["I", "18f", 0.0505, 0.1801, 0.8402]], "relaxed_in": "r²SCAN+rVV10", "starting_structure": "a calculated one from the Materials Project"}, "values": {"band_gap_eV": 0.72, "gap_type": "indirect", "valence_top_at": "near k = (0.5, −0.08, 0.15)", "conduction_bottom_at": "zone-boundary point k = (0.5, 0, 0.5)", "least_direct_gap_eV": 0.76, "least_direct_gap_at": "zone-boundary point k = (0.5, 0, 0.5)", "band_gap_with_spin_orbit_eV": 0.63, "least_direct_gap_with_spin_orbit_eV": 0.71}, "ground_state": {"method": "r²SCAN+rVV10", "program": "our DFT code", "energy_above_hull_meV_per_atom": 0, "band_gap_eV": 0.35, "band_gap_with_spin_orbit_eV": 0.27, "magnetic_order_without_4f_moments": "none"}, "notes_on_the_results": {"notes": ["At their nearest, the two edges' k-points lie 0.21 Å⁻¹ apart.", "The gap with spin–orbit coupling is HSE06's, less the 0.09 eV that the coupling takes from the gap in VASP's r²SCAN on this structure. That is only an estimate, and may be too wide, since VASP's band edges weren't searched for. The least direct gap with it is estimated in the same way. The coupling can't be added in our DFT code, since our PAW files with 4f electrons in the core are only scalar-relativistic.", "The coupling changes the ground state's gap by at most a third, and on average narrows its direct gaps by under a third of the least one, so the bands are taken not to be inverted by it.", "The remaining notes are on the crystal's structure and ground state.", "The ground state's band edges weren't searched for again with spin–orbit coupling, so its gap with that may be too wide."]}, "run_times": {"this_property": ["Our DFT code, HSE06 single point with band energies (20 atoms, 3×3×3 k-mesh, bands at 6 k-points): 6.1 min on 32 vCPUs (AMD EPYC).", "Our DFT code, HSE06 single point (20 atoms, 3×3×3 k-mesh): 2.1 min on 32 vCPUs (AMD EPYC).", "Together these used 4.4 vCPU-hours."]}}